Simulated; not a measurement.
{"formula": "NbCr2", "space_group": "Fd-3m", "property": "relaxed structure and ground state", "method": {"name": "MS2", "program": "VASP 6.6.1", "in_general": "The crystal is relaxed with density functional theory in VASP, a plane-wave PAW code, using MS2, a meta-GGA functional, with spin. DFT starts from a learned potential's guess (PET-MAD or PET-OMat) where that lies near the starting structure, and from the starting structure too where the guess goes far. A few collinear magnetic orders are tried wherever a moment survives, and the relaxation keeps the starting symmetry unless such an order lowers it. All this is at 0 K, for perfectly ordered crystals, without zero-point energy, spin–orbit coupling, a Hubbard U or long-range dispersion forces. VASP gives the energies, forces and stresses, and our own optimiser moves the atoms and the cell, with the stress corrected for the finite cutoff. In our tests, runs on one structure settled in states up to 0.17 eV per atom apart, and volumes were up to 8% too small."}, "structure": {"origin_choice": 2, "cell": {"a": 6.897}, "sites": [["Nb", "8a", 0.125, 0.125, 0.125], ["Cr", "16d", 0.5, 0.5, 0.5]], "relaxed_in": "MS2", "starting_structure": "a measured one from the Crystallography Open Database", "before_relaxation": {"space_group": "Fd-3m", "origin_choice": 2, "cell": {"a": 6.974}, "sites": [["Nb", "8a", 0.125, 0.125, 0.125], ["Cr", "16d", 0.5, 0.5, 0.5]]}}, "values": {"volume_Å3_per_atom": 13.67, "density_g_per_cm3": 7.97, "formation_energy_eV_per_atom": 0.114, "band_gap_eV": 0.0, "magnetic_order": "none"}, "measured": ["Measured at an unlisted temperature: a = 6.974 Å (Izvestiya Akademii Nauk SSSR, Neorganicheskie Materialy 1, 2205, 1965; COD 1524739). The relaxed volume is 3.3% smaller."], "notes_on_the_results": {"notes": ["Relaxed NbCr₂: space group Fd-3m, 6 atoms in the primitive cell, 13.67 Å³ per atom, 7.97 g/cm³", "Neighbours: Nb has 12 Cr at 2.86 Å and 4 Nb at 2.99 Å. Cr has 6 Cr at 2.44 Å and 6 Nb at 2.86 Å [icosahedron].", "Formation energy: 0.114 eV per atom, from bcc Nb (space group Im-3m) and antiferromagnetic bcc Cr (space group Im-3m).", "Magnetism: no moments. No lower state came from starting with parallel or opposed spins. The first, coarse run had moments, which died in the relaxation.", "Band gap (MS2): none, so it is a metal. The density of states at the Fermi level, averaged over about 0.1 eV, is 1.02 per eV per atom."]}, "run_times": {"this_calculation": ["VASP, MS2 single point, 17 runs: from 2.3 min (6 atoms, 8×8×8 k-mesh, light settings) to 3.1 h (12 atoms, 216 k-points, spin-polarised, light settings) on 4 vCPUs, summing to 6.5 h.", "VASP, MS2 single point, 2 runs (12 atoms, 256 k-points, spin-polarised, light settings): 11 to 22 min each on 16 vCPUs.", "The learned potential PET-OMat, finite-difference Hessian to precondition DFT's relaxation, 5 runs: from 5 s (6 atoms) to 9 s (12 atoms) on 4 vCPUs (Intel Xeon), summing to 36 s.", "VASP, MS2 relaxation, 5 runs: from 4.9 min (6 atoms, 6×6×6 k-mesh, spin-polarised, 3 steps) to 58 min (12 atoms, 108 k-points, spin-polarised, 6 steps) on 16 vCPUs, summing to 2.0 h.", "VASP, MS2 single point with band energies (6 atoms, 8×8×8 k-mesh, bands at 68 k-points): 7.5 min on 4 vCPUs (AMD EPYC).", "Together these used 67 vCPU-hours."]}}